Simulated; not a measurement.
{"formula": "SrCaAl2Si2N6", "space_group": "P1", "property": "phonon spectrum", "method": {"name": "harmonic phonons by finite displacements in r²SCAN", "program": "The DFT code for the forces and phonopy 4.13 for the interpolation, with our own scripts for the force constants and sums", "known_error": "In our tests of r²SCAN on insulators without moments, the highest optical frequency at Γ, without any longitudinal shift, was typically 1.3% from the measured one (91 crystals) and the entropy at 298 K 1.2% (62), with nine in ten within about 6 and 4%, but one soft polar mode was 30% too low."}, "notes": ["The force constants are from frozen waves at 8 distinct wavevectors, on a superlattice that is at least 10 Å across.", "The LO–TO splitting is from Born charges and ε∞ found by perturbation theory with r²SCAN.", "The optical frequencies at Γ are without the shift of the longitudinal modes.", "The sums over the modes are given whether or not the crystal survives to each temperature, and leave out anharmonicity and thermal expansion.", "An instability between the calculated wavevectors could be missed, as could a weak one to a uniform strain.", "The Debye temperature is that of a Debye spectrum with the same mean frequency, and can lie far from the usual one, which rests on the sound waves.", "The dispersion's lines are in the reciprocal axes of the conventional cell, and run from Γ up to the wave that doubles the primitive cell. A point with * is interpolated, which is least sure for the lowest branches, and can make a real mode imaginary. At ζ = 0 the longitudinal modes have their shift for that direction.", "Wavevectors q are in the reciprocal axes of the conventional cell.", "The remaining notes are on the crystal's structure and ground state.", "The gap in r²SCAN is typically 20 to 30% too narrow, by our tests."], "values": {"has_imaginary_modes": false, "highest_frequency_cm-1": 1043, "optical_frequencies_at_gamma_cm-1": [143, 146, 159, 186, 202, 246, 248, 288, 298, 326, 373, 392, 401, 410, 427, 434, 487, 493, 525, 545, 579, 603, 620, 683, 717, 724, 771, 831, 839, 856, 896, 898, 964], "highest_longitudinal_frequency_at_gamma_cm-1": 1043, "frequencies_at_zone_boundary_cm-1": {"q = (0, 1/2, 1/2)": [49, 106, 118, 125, 143, 196, 201, 236, 267, 284, 310, 329, 334, 344, 369, 391, 405, 428, 434, 454, 492, 526, 543, 574, 602, 622, 689, 726, 746, 778, 827, 840, 894, 909, 941, 1031], "q = (0, 0, 1/2)": [91, 114, 126, 155, 163, 174, 214, 242, 266, 272, 298, 323, 353, 365, 367, 396, 406, 417, 443, 462, 486, 509, 565, 582, 596, 611, 691, 718, 748, 781, 839, 850, 884, 897, 962, 1011], "q = (0, 1/2, 0)": [97, 120, 128, 153, 171, 179, 216, 246, 256, 271, 298, 313, 332, 335, 379, 392, 409, 432, 438, 464, 499, 525, 554, 587, 598, 617, 705, 721, 734, 783, 849, 852, 887, 908, 940, 997], "q = (1/2, 0, 0)": [101, 106, 117, 135, 160, 181, 210, 240, 248, 274, 280, 293, 315, 326, 354, 362, 428, 445, 470, 475, 506, 528, 580, 590, 595, 610, 704, 714, 785, 798, 840, 860, 879, 913, 917, 963], "q = (1/2, 1/2, 0)": [106, 118, 128, 144, 182, 189, 240, 245, 252, 290, 310, 317, 358, 364, 388, 393, 405, 420, 427, 447, 475, 477, 581, 589, 611, 625, 706, 722, 766, 778, 844, 870, 894, 907, 924, 982], "q = (1/2, 0, 1/2)": [108, 123, 124, 161, 176, 190, 244, 252, 264, 284, 322, 331, 344, 354, 366, 385, 407, 424, 434, 437, 473, 493, 579, 585, 608, 624, 707, 721, 772, 786, 832, 851, 898, 913, 943, 988], "q = (1/2, 1/2, 1/2)": [113, 118, 127, 164, 181, 197, 246, 259, 276, 276, 298, 320, 330, 338, 370, 380, 400, 403, 426, 460, 488, 493, 578, 599, 612, 620, 706, 717, 773, 784, 822, 840, 890, 913, 950, 1005]}, "dispersion_cm-1": {"(ζ, 0, 0)": {"ζ = 0": [0, 0, 0, 143, 146, 160, 189, 226, 247, 248, 290, 298, 328, 374, 394, 406, 412, 430, 444, 490, 508, 525, 551, 579, 604, 620, 696, 717, 770, 806, 831, 855, 884, 896, 934, 967], "ζ = 1/4*": [70, 83, 118, 140, 151, 162, 203, 223, 243, 255, 294, 300, 303, 352, 367, 379, 433, 442, 446, 487, 515, 531, 571, 579, 592, 618, 699, 714, 780, 802, 837, 857, 881, 900, 930, 965], "ζ = 1/2": [101, 106, 117, 135, 160, 181, 210, 240, 248, 274, 280, 293, 315, 326, 354, 362, 428, 445, 470, 475, 506, 528, 580, 590, 595, 610, 704, 714, 785, 798, 840, 860, 879, 913, 917, 963]}, "(0, ζ, 0)": {"ζ = 0": [0, 0, 0, 143, 151, 178, 190, 202, 246, 262, 288, 299, 326, 376, 392, 401, 411, 430, 442, 489, 515, 543, 550, 579, 604, 620, 684, 717, 725, 803, 838, 853, 896, 898, 935, 983], "ζ = 1/4*": [80, 89, 115, 143, 162, 175, 199, 217, 245, 272, 287, 309, 329, 356, 375, 400, 418, 425, 453, 473, 502, 531, 561, 577, 601, 618, 695, 719, 728, 794, 843, 853, 888, 906, 938, 990], "ζ = 1/2": [97, 120, 128, 153, 171, 179, 216, 246, 256, 271, 298, 313, 332, 335, 379, 392, 409, 432, 438, 464, 499, 525, 554, 587, 598, 617, 705, 721, 734, 783, 849, 852, 887, 908, 940, 997]}, "(0, 0, ζ)": {"ζ = 0": [0, 0, 0, 144, 152, 178, 190, 202, 247, 261, 288, 298, 327, 379, 395, 401, 410, 431, 454, 488, 494, 534, 545, 581, 604, 623, 684, 724, 736, 786, 837, 847, 869, 897, 947, 1015], "ζ = 1/4*": [77, 82, 115, 143, 162, 173, 197, 217, 250, 276, 286, 308, 340, 361, 380, 398, 423, 433, 448, 470, 489, 514, 564, 582, 598, 616, 687, 721, 742, 782, 838, 848, 875, 899, 955, 1013], "ζ = 1/2": [91, 114, 126, 155, 163, 174, 214, 242, 266, 272, 298, 323, 353, 365, 367, 396, 406, 417, 443, 462, 486, 509, 565, 582, 596, 611, 691, 718, 748, 781, 839, 850, 884, 897, 962, 1011]}}, "density_of_states": {"bin_width_cm-1": 100, "percent_of_modes": [2, 15, 13, 15, 13, 11, 5, 10, 9, 7, 1]}, "mean_frequency_cm-1": 483, "mean_frequency_by_element_cm-1": {"Sr": 148, "Ca": 196, "Al": 445, "Si": 526, "N": 584}, "debye_temperature_of_the_mean_frequency_K": 926, "widest_gap_cm-1": 34, "branch_groups": [{"branches": 26, "range_cm-1": [0, 649], "kinetic_energy_percent": {"N": 39, "Al": 21, "Si": 18, "Ca": 12, "Sr": 12}}, {"branches": 4, "range_cm-1": [683, 811], "kinetic_energy_percent": {"N": 77, "Si": 12, "Al": 11}}, {"branches": 6, "range_cm-1": [822, 1043], "kinetic_energy_percent": {"N": 81, "Si": 16}}], "zero_point_energy_meV_per_atom": 89.7, "vibrational_free_energy_meV_per_atom": {"50 K": 90, "100 K": 89, "200 K": 83, "298 K": 72, "600 K": 5, "1000 K": -135}, "vibrational_entropy_J_per_K_mol_atoms": {"50 K": 0.6, "100 K": 2.7, "200 K": 8.4, "298 K": 14.0, "600 K": 27.5, "1000 K": 39.2}, "isochoric_heat_capacity_J_per_K_mol_atoms": {"50 K": 1.6, "100 K": 5.2, "200 K": 11.7, "298 K": 16.2, "600 K": 21.8, "1000 K": 23.7}, "isochoric_specific_heat_at_298_K_J_per_g_K": 0.602, "mean_on_site_force_constant_N_per_m": {"Sr": 139, "Ca": 108, "Al": 363, "Si": 542, "N": 335}, "rms_displacement_along_one_axis_at_298_K_Å": {"Sr": 0.075, "Ca": 0.086, "Al": 0.058, "Si": 0.054, "N": 0.07}, "rms_displacement_along_one_axis_at_0_K_Å": {"Sr": 0.039, "Ca": 0.05, "Al": 0.042, "Si": 0.039, "N": 0.052}, "rms_displacement_by_axis_at_298_K_Å": {"Sr": {"a": 0.067, "b": 0.078, "c": 0.078}, "Ca": {"a": 0.077, "b": 0.086, "c": 0.084}, "Al": {"a": 0.057, "b": 0.059, "c": 0.057}, "Si": {"a": 0.052, "b": 0.053, "c": 0.055}, "N": {"a": 0.066, "b": 0.072, "c": 0.071}}}, "structure": {"cell": {"a": 5.109, "b": 5.681, "c": 5.717, "alpha": 119.87, "beta": 90.1, "gamma": 90.16}, "sites": [["Sr", "1a", 0, 0, 0], ["Ca", "1a", 0.4976, 0.6258, 0.6131], ["Al", "1a", 0.0228, 0.3047, 0.6474], ["Al", "1a", 0.525, 0.3474, 0.9887], ["Si", "1a", 0.0177, 0.6563, 0.2974], ["Si", "1a", 0.5205, 0.994, 0.3427], ["N", "1a", 0.3559, 0.683, 0.2365], ["N", "1a", 0.3806, 0.23, 0.6487], ["N", "1a", 0.4995, 0.084, 0.0949], ["N", "1a", 0.8534, 0.9676, 0.419], ["N", "1a", 0.8781, 0.4379, 0.9872], ["N", "1a", 0.991, 0.5526, 0.5306]], "relaxed_in": "r²SCAN", "starting_structure": "a calculated one from the Materials Project"}, "ground_state": {"method": "r²SCAN", "program": "dft", "energy_above_hull_meV_per_atom": 12, "magnetic_order": "none"}, "notes_on_the_results": {"notes": ["The zone's boundary is listed only where a wave doubles the cell. The softest mode there has 32% of its kinetic energy on Sr, 29% on N, 15% on Ca, 13% on Si and 12% on Al. N moves furthest."]}, "run_times": {"this_property": ["r²SCAN single point, 325 runs: from 9 s (12 atoms, 64 k-points) to 21 s (24 atoms, 32 k-points) on 4 vCPUs (AMD EPYC), summing to 82 min.", "r²SCAN DFPT permittivity and Born charges with their ground state (12 atoms, 64 k-points, further k-points of its own for the field's response): 9 s on 16 vCPUs (AMD EPYC).", "phonopy, phonon spectrum and thermal properties from given force constants (12 atoms): 7 s on 4 vCPUs (AMD EPYC).", "phonopy, phonon density of states from given force constants (12 atoms): 4 s on 4 vCPUs (AMD EPYC).", "phonopy, phonon dispersion from given force constants (12 atoms): 2 s on 4 vCPUs (AMD EPYC).", "Together these used 5.5 vCPU-hours."]}}